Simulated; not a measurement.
{"material": "LaCu₂ on GaN(000-1)", "family": "contacts to nitride semiconductors", "design": {"semiconductor": "GaN", "face": "(000-1)", "contact": "LaCu2"}, "name": "LaCu₂ on GaN(000-1)", "semiconductor": "GaN", "semiconductor_face": "(000-1)", "contact": "LaCu2", "contact_structure": "relaxed from COD 1524225", "contact_space_group": "P6/mmm", "spin": "none, so any magnetic order is left out", "terminating_element": null, "segregated_element": null, "method": "Periodic cells of alternating semiconductor and contact, each with two interfaces and its own orientation of the contact, which takes the strain. The learned potential PET-MAD chose each cell's endings and arrangement. Our DFT code then relaxed all but the semiconductor's middle in r²SCAN (PAW, 480 eV). A barrier joins r²SCAN's Fermi level to the bulk's HSE06 band edges through the electrostatic potential in that middle, with spin–orbit coupling in the valence edge. It is the named face's, and the interface energy is the mean of that face's and the opposite one's. The interface energy is against the bulk semiconductor and the strained contact, whose strain energy is the learned potential's, at the chemical potentials given, which are in the middle of any range that is left free, and against the pure element for any added atoms. That with no reservoir has each cell at the potentials that favour it least, of those that the two crystals allow. A relaxation has settled once its forces are under 0.12 eV/Å and the next step promises under 0.03 eV, or once they are under 0.35 eV/Å and two steps have gained under 0.03 eV.", "check_against_measurements": {"summary": "This method failed its comparison with measurements on such contacts. Against published electron barriers of 13 contacts on GaN and AlN, it was 1.16 eV off (root mean square), though studies of n-type and p-type layers differ by more than that among themselves. Within one study, the difference between two contacts was 1.00 eV off, which is worse than the 0.42 eV of predicting none. AlGaN₂, BN, most compounds and interface energies are unchecked. That comparison came before the search was made to favour stoichiometric faces, and a rerun of most of its cases was still worse than predicting none. The calculated gaps of GaN and AlN are 3.15 and 5.61 eV, against a measured 3.43 (Liu et al., MRS Proceedings) and 6.02 (Physical Review B 82, 075208, 2010). So these values are this method's, and aren't known to be a real contact's.", "properties": {}}, "notes": ["on this polar face the barrier is rough, as the potential's slope in the semiconductor's middle is followed in a straight line to the face", "every interface is clean and at 0 K; the search lets the outer 3 to 4 Å of each crystal mix, which for a reactive metal can take up most or all of the contact, as that may be only 11 Å thick", "the search is short and can miss the lowest arrangement, and the barriers have no image lowering or band bending", "the k-mesh is shifted to leave out the zone's centre, so states at a band's very edge aren't sampled; a negative barrier means that the Fermi level lies in the band, and its size is rough", "VASP supplied the band edges' small steps from the k-mesh to the true extrema, and the spin–orbit shift", "in choosing the cells, any more or less N than a stoichiometric face has was priced at whichever end of the semiconductor's range of chemical potentials favours it least", "the search could add or remove outer atoms, so the element that meets the contact needn't be the one that usually ends this face"], "caution": "Some of these results are doubtful; see the notes after them.", "electron_barrier_eV": 0.72, "hole_barrier_eV": 2.44, "hse06_band_gap_eV": 3.15, "interface_energy_J_per_m2": 0.25, "interface_energy_with_no_reservoir_J_per_m2": 0.77, "values_are": "means over the cells", "cells_without_a_result": 0, "barrier_standard_error_eV": 0.19, "barrier_standard_error_is": "from the 0.27 eV by which such a contact's cells usually scatter", "chemical_potentials_against_the_elements_eV": {"Ga": -0.65, "N": -0.65, "La": -0.3, "Cu": -0.15}, "cells": [{"contact_face": "(0001)", "contact_strains_percent": [-1.9, -1.9], "area_angstrom2": 61.6, "formula": "Cu24Ga56La16N59", "electron_barrier_eV": 0.91, "hole_barrier_eV": 2.25, "interface_energy_J_per_m2": 0.07, "rough_electron_barrier_at_the_opposite_face_eV": 0.96, "k_mesh": [4, 4, 1], "largest_force_eV_per_angstrom": 0.101, "relaxation_settled": true, "thickest_mixed_layer_angstrom": 0.0, "contact_atoms": 40, "contact_atoms_over_3.6_angstrom_from_the_semiconductors": 29, "structure_from_the_learned_potential": {"lattice_angstrom": [[6.377, 5.523, 0.0], [-7.971, 2.761, 0.0], [-0.387, -0.943, 35.756]], "species": ["Cu", "Cu", "Cu", "Cu", "Cu", "Cu", "Cu", "Cu", "La", "La", "La", "La", "N", "N", "N", "Ga", "Ga", "N", "Ga", "N", "N", "N", "N", "N", "N", "Ga", "Ga", "Ga", "Ga", "Ga", "Ga", "Ga", "Ga", "Ga", "Ga", "Ga", "N", "N", "N", "N", "N", "N", "N", "Ga", "Ga", "Ga", "Ga", "Ga", "Ga", "Ga", "N", "N", "N", "N", "N", "N", "N", "Ga", "Ga", "Ga", "Ga", "Ga", "Ga", "Ga", "N", "N", "N", "N", "N", "N", "N", "Ga", "Ga", "Ga", "Ga", "Ga", "Ga", "Ga", "N", "N", "N", "N", "N", "N", "N", "Ga", "Ga", "Ga", "Ga", "Ga", "Ga", "Ga", "N", "N", "N", "N", "N", "N", "N", "Ga", "Ga", "Ga", "Ga", "Ga", "Ga", "Ga", "N", "N", "N", "N", "N", "N", "N", "Ga", "Ga", "Ga", "Ga", "Ga", "Ga", "Ga", "N", "N", "N", "N", "N", "N", "N", "La", "La", "La", "La", "Cu", "Cu", "Cu", "Cu", "Cu", "Cu", "Cu", "Cu", "La", "La", "La", "La", "Cu", "Cu", "Cu", "Cu", "Cu", "Cu", "Cu", "Cu", "La", "La", "La", "La"], "cartesian_positions_angstrom": [[-3.6, 1.249, -13.171], [1.151, 2.163, -13.187], [-4.422, 5.421, -13.166], [-0.435, 3.993, -13.239], [-7.648, 2.645, -13.107], [4.357, 4.927, -13.018], [0.359, 6.314, -13.206], [-2.814, 3.558, -13.196], [-5.223, 3.094, -11.129], [1.812, 4.577, -10.941], [-1.456, 1.892, -10.636], [-1.683, 5.472, -10.811], [0.514, 6.543, -10.304], [-3.105, 3.599, -10.166], [-0.184, 3.695, -10.097], [1.348, 6.55, -8.535], [-3.286, 3.675, -8.24], [3.161, 5.567, -9.095], [-0.088, 3.664, -8.159], [-4.884, 2.751, -7.606], [-3.256, 5.568, -7.554], [-0.116, 0.099, -7.466], [-1.707, 2.702, -7.507], [-0.014, 5.52, -7.482], [1.577, 2.894, -7.481], [3.142, 4.005, -7.788], [-6.507, 3.838, -8.382], [-1.992, 0.749, -7.646], [-1.614, 6.521, -7.636], [-4.802, 2.726, -5.616], [-3.227, 5.49, -5.477], [-1.614, 2.778, -5.508], [0.058, 5.506, -5.496], [0.006, 0.061, -5.453], [1.582, 2.76, -5.511], [3.222, 5.502, -5.544], [-6.352, 3.681, -4.896], [3.18, 3.66, -4.853], [-3.223, 3.661, -4.907], [-1.594, 6.441, -4.944], [-1.581, 0.951, -4.836], [-0.012, 3.68, -4.884], [1.622, 6.436, -4.889], [-6.377, 3.682, -2.917], [3.188, 3.682, -2.917], [-3.188, 3.682, -2.917], [-1.594, 6.443, -2.917], [-1.594, 0.92, -2.917], [0.0, 3.682, -2.917], [1.594, 6.443, -2.917], [-4.783, 2.761, -2.277], [-3.188, 5.522, -2.277], [-1.594, 2.761, -2.277], [0.0, 5.522, -2.277], [0.0, 0.0, -2.277], [1.594, 2.761, -2.277], [3.188, 5.522, -2.277], [-4.783, 2.761, -0.32], [-3.188, 5.522, -0.32], [-1.594, 2.761, -0.32], [0.0, 5.522, -0.32], [0.0, 0.0, -0.32], [1.594, 2.761, -0.32], [3.188, 5.522, -0.32], [-6.377, 3.682, 0.32], [3.188, 3.682, 0.32], [-3.188, 3.682, 0.32], [-1.594, 6.443, 0.32], [-1.594, 0.92, 0.32], [0.0, 3.682, 0.32], [1.594, 6.443, 0.32], [-6.377, 3.682, 2.277], [3.188, 3.682, 2.277], [-3.188, 3.682, 2.277], [-1.594, 6.443, 2.277], [-1.594, 0.92, 2.277], [0.0, 3.682, 2.277], [1.594, 6.443, 2.277], [-4.783, 2.761, 2.917], [-3.188, 5.522, 2.917], [-1.594, 2.761, 2.917], [0.0, 5.522, 2.917], [0.0, 0.0, 2.917], [1.594, 2.761, 2.917], [3.188, 5.522, 2.917], [-4.78, 2.762, 4.863], [-3.185, 5.527, 4.863], [-1.591, 2.76, 4.866], [0.001, 5.527, 4.862], [-0.005, 0.002, 4.864], [1.593, 2.765, 4.862], [3.191, 5.531, 4.865], [-6.379, 3.681, 5.499], [3.188, 3.686, 5.499], [-3.185, 3.685, 5.505], [-1.591, 6.445, 5.517], [-1.594, 0.922, 5.53], [-0.001, 3.688, 5.513], [1.592, 6.443, 5.516], [-6.384, 3.669, 7.432], [3.183, 3.699, 7.433], [-3.171, 3.69, 7.442], [-0.012, 3.695, 7.454], [-1.582, 6.451, 7.459], [1.59, 6.437, 7.46], [-1.594, 0.923, 7.486], [1.59, 2.754, 8.06], [-4.773, 2.77, 8.071], [-3.194, 5.54, 8.079], [3.176, 5.522, 8.118], [-1.59, 2.773, 8.12], [-1.584, 8.28, 8.128], [-0.003, 5.526, 8.146], [1.58, 2.694, 9.959], [-4.711, 2.804, 9.979], [-3.243, 5.59, 9.99], [3.151, 5.525, 10.064], [-1.575, 2.776, 10.068], [-1.576, 8.268, 10.075], [0.002, 5.521, 10.099], [-1.601, 0.916, 10.657], [-3.168, 3.731, 10.727], [3.14, 3.679, 10.757], [-6.346, 3.667, 10.768], [1.594, 6.479, 10.785], [0.017, 3.67, 10.805], [-1.606, 6.442, 10.846], [-2.28, 4.854, 12.688], [-5.752, 2.177, 12.674], [1.618, 3.623, 12.717], [-1.631, 0.725, 12.983], [-4.796, 4.443, 14.674], [-3.237, 2.608, 14.723], [-0.013, 5.366, 14.755], [3.982, 3.949, 14.782], [-0.82, 3.072, 14.766], [0.793, 1.249, 14.762], [2.359, 5.821, 14.779], [-1.601, 7.2, 14.818], [-2.417, 4.877, 16.737], [1.57, 3.512, 16.735], [-5.593, 2.151, 16.717], [-1.622, 0.768, 16.751], [-0.82, 3.063, 18.74], [-4.8, 4.447, 18.693], [2.371, 5.826, 18.688], [-1.619, 7.204, 18.669], [-0.023, 5.362, 18.674], [3.969, 3.983, 18.682], [-3.203, 2.604, 18.724], [0.77, 1.226, 18.701], [-2.414, 4.923, 20.716], [1.594, 3.537, 20.673], [-5.618, 2.149, 20.625], [-1.633, 0.727, 20.729]]}, "structure_relaxed_in_r2scan": {"lattice_angstrom": [[6.377, 5.523, 0.0], [-7.971, 2.761, 0.0], [-0.601, -1.039, 36.006]], "species": ["Cu", "Cu", "Cu", "Cu", "Cu", "Cu", "Cu", "Cu", "La", "La", "La", "La", "N", "N", "N", "Ga", "Ga", "N", "Ga", "N", "N", "N", "N", "N", "N", "Ga", "Ga", "Ga", "Ga", "Ga", "Ga", "Ga", "Ga", "Ga", "Ga", "Ga", "N", "N", "N", "N", "N", "N", "N", "Ga", "Ga", "Ga", "Ga", "Ga", "Ga", "Ga", "N", "N", "N", "N", "N", "N", "N", "Ga", "Ga", "Ga", "Ga", "Ga", "Ga", "Ga", "N", "N", "N", "N", "N", "N", "N", "Ga", "Ga", "Ga", "Ga", "Ga", "Ga", "Ga", "N", "N", "N", "N", "N", "N", "N", "Ga", "Ga", "Ga", "Ga", "Ga", "Ga", "Ga", "N", "N", "N", "N", "N", "N", "N", "Ga", "Ga", "Ga", "Ga", "Ga", "Ga", "Ga", "N", "N", "N", "N", "N", "N", "N", "Ga", "Ga", "Ga", "Ga", "Ga", "Ga", "Ga", "N", "N", "N", "N", "N", "N", "N", "La", "La", "La", "La", "Cu", "Cu", "Cu", "Cu", "Cu", "Cu", "Cu", "Cu", "La", "La", "La", "La", "Cu", "Cu", "Cu", "Cu", "Cu", "Cu", "Cu", "Cu", "La", "La", "La", "La"], "cartesian_positions_angstrom": [[-3.419, 1.324, -13.319], [1.367, 2.231, -13.284], [-4.22, 5.487, -13.24], [-0.249, 4.083, -13.319], [-7.417, 2.691, -13.189], [4.578, 5.002, -13.16], [0.557, 6.374, -13.294], [-2.624, 3.656, -13.329], [-4.925, 3.09, -11.027], [2.049, 4.604, -11.01], [-1.133, 2.064, -10.975], [-1.492, 5.565, -10.678], [1.262, 6.531, -10.118], [-2.877, 3.748, -10.156], [0.035, 3.801, -10.132], [1.558, 6.482, -8.211], [-3.124, 3.653, -8.219], [3.132, 5.524, -7.466], [0.033, 3.657, -8.178], [-4.768, 2.798, -7.547], [-3.186, 5.491, -7.46], [0.008, 0.036, -7.386], [-1.561, 2.729, -7.504], [0.011, 5.501, -7.457], [1.61, 2.768, -7.48], [3.219, 3.68, -8.209], [-6.421, 3.719, -8.293], [-1.616, 0.822, -8.183], [-1.587, 6.471, -7.528], [-4.784, 2.766, -5.584], [-3.234, 5.488, -5.469], [-1.592, 2.755, -5.554], [0.046, 5.487, -5.471], [0.01, 0.063, -5.438], [1.599, 2.759, -5.546], [3.179, 5.531, -5.528], [-6.348, 3.693, -4.858], [3.18, 3.688, -4.867], [-3.19, 3.66, -4.875], [-1.594, 6.437, -4.9], [-1.605, 0.931, -4.857], [0.001, 3.662, -4.865], [1.592, 6.46, -4.868], [-6.377, 3.682, -2.917], [3.188, 3.682, -2.917], [-3.188, 3.682, -2.917], [-1.594, 6.443, -2.917], [-1.594, 0.92, -2.917], [0.0, 3.682, -2.917], [1.594, 6.443, -2.917], [-4.783, 2.761, -2.277], [-3.188, 5.522, -2.277], [-1.594, 2.761, -2.277], [0.0, 5.522, -2.277], [0.0, 0.0, -2.277], [1.594, 2.761, -2.277], [3.188, 5.522, -2.277], [-4.783, 2.761, -0.32], [-3.188, 5.522, -0.32], [-1.594, 2.761, -0.32], [0.0, 5.522, -0.32], [0.0, 0.0, -0.32], [1.594, 2.761, -0.32], [3.188, 5.522, -0.32], [-6.377, 3.682, 0.32], [3.188, 3.682, 0.32], [-3.188, 3.682, 0.32], [-1.594, 6.443, 0.32], [-1.594, 0.92, 0.32], [0.0, 3.682, 0.32], [1.594, 6.443, 0.32], [-6.377, 3.682, 2.277], [3.188, 3.682, 2.277], [-3.188, 3.682, 2.277], [-1.594, 6.443, 2.277], [-1.594, 0.92, 2.277], [0.0, 3.682, 2.277], [1.594, 6.443, 2.277], [-4.783, 2.761, 2.917], [-3.188, 5.522, 2.917], [-1.594, 2.761, 2.917], [0.0, 5.522, 2.917], [0.0, 0.0, 2.917], [1.594, 2.761, 2.917], [3.188, 5.522, 2.917], [-4.781, 2.759, 4.869], [-3.186, 5.524, 4.869], [-1.592, 2.757, 4.872], [0.0, 5.523, 4.868], [-0.005, -0.001, 4.871], [1.592, 2.762, 4.869], [3.19, 5.527, 4.872], [-6.378, 3.679, 5.496], [3.187, 3.684, 5.498], [-3.185, 3.683, 5.501], [-1.592, 6.443, 5.511], [-1.594, 0.92, 5.524], [-0.001, 3.685, 5.508], [1.592, 6.442, 5.511], [-6.384, 3.666, 7.441], [3.182, 3.696, 7.444], [-3.171, 3.685, 7.45], [-0.01, 3.689, 7.462], [-1.584, 6.446, 7.466], [1.591, 6.434, 7.467], [-1.593, 0.919, 7.493], [1.59, 2.749, 8.054], [-4.772, 2.767, 8.065], [-3.196, 5.534, 8.07], [3.178, 5.521, 8.109], [-1.59, 2.768, 8.112], [-1.586, 8.276, 8.116], [-0.001, 5.522, 8.124], [1.583, 2.689, 9.972], [-4.714, 2.801, 9.99], [-3.246, 5.577, 9.999], [3.147, 5.522, 10.082], [-1.57, 2.777, 10.086], [-1.571, 8.253, 10.09], [0.0, 5.517, 10.103], [-1.596, 0.911, 10.663], [-3.165, 3.727, 10.728], [3.133, 3.674, 10.73], [-6.342, 3.655, 10.753], [1.584, 6.483, 10.764], [0.035, 3.668, 10.778], [-1.617, 6.42, 10.799], [-2.282, 4.884, 12.726], [-5.674, 2.2, 12.726], [1.634, 3.628, 12.749], [-1.597, 0.773, 12.987], [-4.777, 4.463, 14.787], [-3.232, 2.611, 14.8], [-0.026, 5.379, 14.822], [3.968, 3.974, 14.826], [-0.801, 3.082, 14.827], [0.793, 1.25, 14.837], [2.374, 5.834, 14.84], [-1.592, 7.212, 14.851], [-2.448, 4.878, 16.853], [1.548, 3.512, 16.856], [-5.618, 2.127, 16.838], [-1.638, 0.744, 16.86], [-0.838, 3.051, 18.867], [-4.813, 4.429, 18.825], [2.348, 5.814, 18.83], [-1.634, 7.183, 18.824], [-0.061, 5.339, 18.824], [3.931, 3.966, 18.836], [-3.236, 2.59, 18.854], [0.744, 1.202, 18.819], [-2.438, 4.922, 20.836], [1.567, 3.505, 20.786], [-5.638, 2.128, 20.755], [-1.647, 0.726, 20.784]]}}, {"contact_face": "(10-11)", "contact_strains_percent": [0.5, -5.1], "area_angstrom2": 44.0, "formula": "Cu16Ga40La13N43", "electron_barrier_eV": 0.53, "hole_barrier_eV": 2.62, "interface_energy_J_per_m2": 0.42, "rough_electron_barrier_at_the_opposite_face_eV": 0.52, "depth_of_the_deepest_atom_whose_bonding_differs_from_the_bulks_angstrom": 5.2, "k_mesh": [6, 4, 1], "largest_force_eV_per_angstrom": 0.081, "relaxation_settled": true, "thickest_mixed_layer_angstrom": 2.3, "contact_atoms": 29, "contact_atoms_over_3.6_angstrom_from_the_semiconductors": 18, "structure_from_the_learned_potential": {"lattice_angstrom": [[4.783, 2.761, 0.0], [-6.377, 5.523, 0.0], [-0.348, -1.728, 36.474]], "species": ["Cu", "Cu", "La", "Cu", "Cu", "La", "Cu", "Cu", "La", "N", "La", "N", "La", "N", "La", "N", "Ga", "Ga", "N", "N", "N", "N", "Ga", "Ga", "Ga", "Ga", "Ga", "Ga", "Ga", "Ga", "N", "N", "N", "N", "N", "Ga", "Ga", "Ga", "Ga", "Ga", "N", "N", "N", "N", "N", "Ga", "Ga", "Ga", "Ga", "Ga", "N", "N", "N", "N", "N", "Ga", "Ga", "Ga", "Ga", "Ga", "N", "N", "N", "N", "N", "Ga", "Ga", "Ga", "Ga", "Ga", "N", "N", "N", "N", "N", "Ga", "Ga", "Ga", "Ga", "Ga", "N", "N", "N", "N", "N", "Ga", "Ga", "Ga", "Ga", "Ga", "N", "N", "N", "N", "N", "La", "La", "La", "Cu", "Cu", "Cu", "Cu", "Cu", "La", "La", "Cu", "Cu", "Cu", "La", "La", "Cu", "Cu"], "cartesian_positions_angstrom": [[-1.687, 6.02, -15.331], [1.261, 2.994, -15.921], [-3.293, 3.396, -15.493], [2.278, 0.921, -15.243], [-0.511, 3.969, -14.621], [-0.578, 0.664, -14.391], [-2.19, 3.193, -12.907], [-3.489, 5.42, -13.13], [-0.63, 6.101, -12.356], [1.006, 0.22, -12.602], [1.134, 2.872, -12.204], [3.053, 4.217, -12.354], [4.432, 3.17, -10.566], [-1.423, 6.339, -10.163], [-2.298, 4.059, -10.231], [-0.078, 3.501, -10.25], [0.453, 3.832, -8.485], [-1.462, 6.481, -8.215], [0.105, 5.498, -7.509], [1.631, 2.754, -7.448], [0.037, 0.069, -7.584], [-3.036, 5.469, -7.523], [1.769, 0.972, -8.411], [3.148, 3.951, -8.005], [-2.898, 3.525, -7.376], [-3.194, 5.586, -5.515], [-1.568, 2.72, -5.454], [-0.048, 5.483, -5.498], [0.019, 0.011, -5.592], [1.586, 2.759, -5.52], [-4.792, 6.451, -4.895], [-3.221, 3.697, -4.904], [-1.59, 6.461, -4.903], [3.198, 3.648, -4.875], [-0.001, 3.671, -4.864], [-4.783, 6.443, -2.917], [-3.188, 3.682, -2.917], [-1.594, 6.443, -2.917], [3.188, 3.682, -2.917], [0.0, 3.682, -2.917], [-3.188, 5.522, -2.277], [-1.594, 2.761, -2.277], [0.0, 5.522, -2.277], [0.0, 0.0, -2.277], [1.594, 2.761, -2.277], [-3.188, 5.522, -0.32], [-1.594, 2.761, -0.32], [0.0, 5.522, -0.32], [0.0, 0.0, -0.32], [1.594, 2.761, -0.32], [-4.783, 6.443, 0.32], [-3.188, 3.682, 0.32], [-1.594, 6.443, 0.32], [3.188, 3.682, 0.32], [0.0, 3.682, 0.32], [-4.783, 6.443, 2.277], [-3.188, 3.682, 2.277], [-1.594, 6.443, 2.277], [3.188, 3.682, 2.277], [0.0, 3.682, 2.277], [-3.188, 5.522, 2.917], [-1.594, 2.761, 2.917], [0.0, 5.522, 2.917], [0.0, 0.0, 2.917], [1.594, 2.761, 2.917], [-3.182, 5.526, 4.863], [-1.599, 2.766, 4.86], [-0.002, 5.53, 4.86], [0.004, -0.0, 4.861], [1.595, 2.762, 4.862], [-4.778, 6.439, 5.512], [-3.195, 3.686, 5.519], [-1.593, 6.447, 5.531], [3.193, 3.683, 5.503], [-0.004, 3.688, 5.5], [-0.016, 3.697, 7.428], [-4.773, 6.428, 7.445], [3.195, 3.684, 7.436], [-3.196, 3.695, 7.46], [-1.585, 6.449, 7.475], [1.581, 2.759, 8.044], [-1.603, 2.765, 8.086], [0.002, 0.012, 8.126], [-3.177, 5.532, 8.138], [0.008, 5.52, 8.144], [1.522, 2.759, 9.933], [-1.632, 2.74, 10.001], [-0.012, 0.061, 10.056], [-3.121, 5.558, 10.077], [0.037, 5.469, 10.081], [3.128, 3.682, 10.698], [-0.023, 3.623, 10.767], [1.637, 0.936, 10.806], [-1.553, 6.482, 10.821], [-3.166, 3.716, 10.831], [-4.862, 4.52, 12.549], [2.427, 2.546, 12.689], [-1.333, 3.558, 12.914], [0.358, 1.18, 14.39], [1.0, 4.966, 14.28], [-3.699, 5.836, 15.096], [-0.143, 3.289, 15.718], [-2.667, 3.703, 15.946], [-0.92, 6.318, 16.156], [2.795, 3.385, 16.032], [0.929, 1.178, 16.799], [-0.227, -0.178, 18.702], [-3.763, 2.179, 17.848], [-0.919, 2.794, 18.62], [-3.547, 5.368, 18.602], [2.062, 2.713, 18.786], [-0.777, 5.96, 19.467]]}, "structure_relaxed_in_r2scan": {"lattice_angstrom": [[4.783, 2.761, 0.0], [-6.377, 5.523, 0.0], [-0.279, -1.804, 36.647]], "species": ["Cu", "Cu", "La", "Cu", "Cu", "La", "Cu", "Cu", "La", "N", "La", "N", "La", "N", "La", "N", "Ga", "Ga", "N", "N", "N", "N", "Ga", "Ga", "Ga", "Ga", "Ga", "Ga", "Ga", "Ga", "N", "N", "N", "N", "N", "Ga", "Ga", "Ga", "Ga", "Ga", "N", "N", "N", "N", "N", "Ga", "Ga", "Ga", "Ga", "Ga", "N", "N", "N", "N", "N", "Ga", "Ga", "Ga", "Ga", "Ga", "N", "N", "N", "N", "N", "Ga", "Ga", "Ga", "Ga", "Ga", "N", "N", "N", "N", "N", "Ga", "Ga", "Ga", "Ga", "Ga", "N", "N", "N", "N", "N", "Ga", "Ga", "Ga", "Ga", "Ga", "N", "N", "N", "N", "N", "La", "La", "La", "Cu", "Cu", "Cu", "Cu", "Cu", "La", "La", "Cu", "Cu", "Cu", "La", "La", "Cu", "Cu"], "cartesian_positions_angstrom": [[-1.639, 6.042, -15.404], [1.289, 3.044, -15.982], [-3.251, 3.418, -15.616], [2.354, 1.002, -15.312], [-0.465, 4.002, -14.676], [-0.485, 0.691, -14.439], [-2.115, 3.121, -13.0], [-3.397, 5.439, -13.276], [-0.535, 6.101, -12.389], [1.13, 0.158, -12.588], [1.222, 2.854, -12.248], [3.128, 4.141, -12.412], [4.503, 3.16, -10.624], [-1.398, 6.384, -10.172], [-2.279, 4.144, -10.312], [-0.032, 3.576, -10.314], [0.544, 3.9, -8.573], [-1.42, 6.491, -8.224], [0.136, 5.506, -7.494], [1.671, 2.784, -7.466], [0.062, 0.093, -7.568], [-2.986, 5.468, -7.504], [1.814, 0.972, -8.388], [3.202, 3.947, -7.985], [-2.82, 3.499, -7.494], [-3.174, 5.56, -5.527], [-1.598, 2.737, -5.477], [-0.026, 5.485, -5.516], [0.027, 0.011, -5.581], [1.584, 2.757, -5.538], [-4.775, 6.447, -4.889], [-3.227, 3.698, -4.854], [-1.581, 6.46, -4.89], [3.2, 3.654, -4.867], [-0.007, 3.665, -4.865], [-4.783, 6.443, -2.917], [-3.188, 3.682, -2.917], [-1.594, 6.443, -2.917], [3.188, 3.682, -2.917], [0.0, 3.682, -2.917], [-3.188, 5.522, -2.277], [-1.594, 2.761, -2.277], [0.0, 5.522, -2.277], [0.0, 0.0, -2.277], [1.594, 2.761, -2.277], [-3.188, 5.522, -0.32], [-1.594, 2.761, -0.32], [0.0, 5.522, -0.32], [0.0, 0.0, -0.32], [1.594, 2.761, -0.32], [-4.783, 6.443, 0.32], [-3.188, 3.682, 0.32], [-1.594, 6.443, 0.32], [3.188, 3.682, 0.32], [0.0, 3.682, 0.32], [-4.783, 6.443, 2.277], [-3.188, 3.682, 2.277], [-1.594, 6.443, 2.277], [3.188, 3.682, 2.277], [0.0, 3.682, 2.277], [-3.188, 5.522, 2.917], [-1.594, 2.761, 2.917], [0.0, 5.522, 2.917], [0.0, 0.0, 2.917], [1.594, 2.761, 2.917], [-3.186, 5.523, 4.871], [-1.601, 2.763, 4.869], [-0.004, 5.528, 4.87], [-0.002, -0.002, 4.871], [1.59, 2.761, 4.871], [-4.782, 6.44, 5.503], [-3.194, 3.685, 5.515], [-1.595, 6.444, 5.523], [3.186, 3.683, 5.503], [-0.008, 3.687, 5.501], [-0.021, 3.692, 7.448], [-4.777, 6.429, 7.453], [3.186, 3.686, 7.454], [-3.198, 3.692, 7.474], [-1.59, 6.444, 7.486], [1.577, 2.757, 8.046], [-1.608, 2.764, 8.093], [-0.001, 0.01, 8.099], [-3.184, 5.529, 8.123], [0.006, 5.519, 8.126], [1.513, 2.75, 9.961], [-1.635, 2.74, 10.046], [-0.02, 0.052, 10.052], [-3.136, 5.553, 10.098], [0.036, 5.477, 10.097], [3.121, 3.66, 10.679], [-0.032, 3.635, 10.759], [1.618, 0.935, 10.774], [-1.55, 6.482, 10.762], [-3.175, 3.716, 10.82], [-4.942, 4.554, 12.594], [2.394, 2.608, 12.745], [-1.341, 3.627, 13.004], [0.4, 1.244, 14.46], [1.056, 4.975, 14.369], [-3.636, 5.761, 15.1], [-0.105, 3.286, 15.815], [-2.608, 3.649, 16.067], [-0.893, 6.341, 16.168], [2.869, 3.295, 16.098], [0.996, 1.133, 16.835], [-0.145, -0.206, 18.798], [-3.725, 2.17, 17.889], [-0.86, 2.754, 18.672], [-3.487, 5.341, 18.674], [2.146, 2.68, 18.851], [-0.686, 5.923, 19.553]]}}], "notes_on_the_results": {"notes": ["in 1 of its 2 cells the two crystals have mixed, so the interface isn't abrupt: the barrier there is that of the mixed layer found, and not of the contact's own crystal and face, and the interface energy includes the heat of that reaction, as far as this thin cell and short search let it go", "the search could add or remove atoms at the chemical potentials given, as if from a reservoir, and the interface energy includes what that gained; had the two crystals been their only source, with pure elements left over, the same cells would give 0.77 J/m², or less if those elements reacted in turn"]}, "run_times": ["structure search with the learned potential PET-MAD, 4 runs (112 to 174 atoms): 678 to 855 s each on 16 vCPUs (AMD EPYC).", "r²SCAN relaxation in our DFT code, 2 runs (112 to 155 atoms): 272 to 1,275 s each on 16 vCPUs (AMD EPYC, Intel Xeon).", "r²SCAN single point in our DFT code (155 atoms): 825 s on 16 vCPUs (AMD EPYC).", "r²SCAN single point in our DFT code (112 atoms): 179 s on 16 vCPUs (Intel Xeon)."]}